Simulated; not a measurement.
{"property": "adsorption energy", "adsorbate": "SF6", "adsorbate_name": "sulfur hexafluoride", "adsorbate_formula": "F6S", "surface": "TiN(111), with a full layer of O in the places of the next N", "series": ["Adsorption of fluorinating gases on TiN(111), with a full layer of O in the places of the next N, changing the gas", "Adsorption of the compounds MF6 on TiN(111), with a full layer of O in the places of the next N, changing the central atom M", "Adsorption of SF6 on TiN(111), changing how the surface is ended"], "definition": "The energy of the slab with one adsorbate, less those of the relaxed clean slab and the free adsorbate, so that a negative one means binding. It has no zero-point, thermal or spin–orbit term.", "method": "Plane-wave PAW DFT, with a dipole correction and Gaussian smearing of 0.2 eV, extrapolated to none. r²SCAN+rVV10 relaxed the slabs at a cutoff of 570 eV with a shifted 2×2 mesh, and their energies are single points with a shifted 3×3 mesh. rev-vdW-DF2 and vdW-DF2 each relaxed the lowest structure and its references again, with no search of its own (so a looser form may be lower in it) and with the slab scaled to its own lattice, at 510 eV (570 for vdW-DF2). The free adsorbate is in a box, at Γ with 0.01 eV of smearing. The DFT code's cutoffs are the middle of a smooth edge, and its single points have its search for lower electronic states. The slab's runs have no spin.", "slab": "The slab was cut from the bulk crystal, with 7 atomic layers, of which 4 are Ti. The lowest 3 are held at the bulk's places. A held layer of O covers its back. Its cell has 48 Ti, 36 N and 24 O, and one adsorbate on one side, which is 1.08 per nm².", "search": "The learned potential PET-MAD with D3 and another learned potential proposed poses from 240 starts and 48 further moves. DFT took a few steps in 11 trials, and went on to relax 5. The search was for the whole molecule, and didn't look for its reactions, whose products may lie much lower. Starts were put in contact, so a barrier may lie between the gas and a structure here.", "known_errors": "This sort of face wasn't checked against measurements. On others r²SCAN+rVV10 mostly bound small adsorbates too strongly, with mean errors of 23% for atoms, radicals and CO on bare metals, 31% for other molecules there and 41% on bare conducting compounds. Against the RPA on its own structures, on Cu, Ru, Mo and TiN, r²SCAN+rVV10 bound molecules more strongly by 0.42 eV on average (44%, in 38 cases), and atoms and radicals by 0.45 eV (12%, in 17). rev-vdW-DF2 did so by 21% and 13%. In 70 random cases, two searches that were at least as thorough as this one differed by over 0.05 eV in five (by up to 1.2 eV, or about 50%), and in a sixth only one of them found a minimum with the molecule whole. So a lower structure is missed in a few per cent or more. In 25 cases, 1.3 to 2 times the area moved the energy by 0.02 eV on average (1%), and 0.19 at most. On ten metallic faces two more held layers moved CO's and O's energies by 0.06 eV on average (2%), and by 0.13 at most.", "notes": ["The full, ordered layer is an idealised ending."], "adsorption_energy_eV": {"r²SCAN+rVV10": -0.27, "rev-vdW-DF2": -0.2, "vdW-DF2": -0.23}, "agreement": "The 3 functionals agree on the sign. They span 0.07 eV, or 26% of r²SCAN+rVV10's value.", "lower_product_from_another_start": {"about": "So in r²SCAN+rVV10 the whole adsorbate is at best metastable. The barrier to this wasn't calculated and may be high, and other products may lie lower.", "binding": "It is split into F4S (bonded to the surface's Ti) and 2 × F (bonded to the surface's Ti). Within the adsorbate 2 S–F bonds opened. Within the slab 6 Ti–N bonds opened.", "energy_from_the_same_zero_eV": {"r²SCAN+rVV10": -3.3, "rev-vdW-DF2": -3.3, "vdW-DF2": null}, "why_null": {"vdW-DF2": "It didn't keep this form in that functional. It is split into F3S (with no bond to the surface) and 3 × F (bonded to the surface's Ti). Within the adsorbate 3 S–F bonds opened. Within the slab 6 Ti–N bonds opened."}}, "in_r²SCAN+rVV10": {"geometry": {"about": "A bond here is a distance within 0.4 Å of the sum of two covalent radii, or 0.3 Å with H.", "binding": "No atom of it is within bonding distance of the surface, and it has no ordinary hydrogen bond.", "pair_that_comes_nearest_to_a_bond_ang": {"adsorbate F to surface Ti": 3.6}, "height_of_its_lowest_F_over_the_outermost_O_ang": 2.58, "its_most_changed_bonds_free_and_adsorbed_ang": {"S–F": [[1.574, 1.573], [1.574, 1.573], [1.574, 1.573], [1.574, 1.575]]}, "largest_move_in_the_slab_but_for_H_ang": {"O": 0.02}, "shortest_distance_to_its_periodic_images_ang": 8.12}, "parts_of_the_energy_eV": {"straining_the_slab": 0.0, "straining_the_adsorbate": 0.0, "joining_the_two_in_those_shapes": -0.27}, "rVV10's_term_within_the_whole_eV": -0.22, "bader_charges_e": {"net_on_the_adsorbate's_atoms": -0.01}, "dipole_of_the_free_adsorbate_debye": 0.0, "work_function_clean_and_covered_eV": [5.64, 5.6], "d_band_centre_of_the_clean_site_from_the_fermi_level_eV": {"Ti": 0.69}, "structure": {"about": "In Å, from the slab's nearest atom, with z along the outward normal.", "cell_ang": [[10.347, 0.0, 0.0], [-5.174, 8.961, 0.0], [0.0, 0.0, 30.0]], "adsorbate": ["S -0.01 0.00 3.51", "F -1.10 0.69 4.41", "F -1.16 -0.59 2.60", "F 1.13 0.58 4.42", "F 0.05 1.28 2.60", "F 1.07 -0.70 2.61", "F -0.08 -1.29 4.42"], "nearest_atoms_of_the_slab": ["O 0.00 0.00 0.00", "O -2.59 -1.49 0.02", "O 0.00 2.99 0.02", "O 2.59 -1.49 0.02", "Ti -1.72 0.01 -0.91", "O -2.58 1.49 0.02", "Ti 0.87 -1.49 -0.91", "Ti 0.87 1.50 -0.91", "O 0.00 -2.99 0.02", "O 2.58 1.49 0.02"]}}, "as_the_other_functionals_relaxed_it": {"rev-vdW-DF2": {"lattice_longer_by_percent": 0.1, "distance_from_its_F_to_Ti_ang": 3.71}, "vdW-DF2": {"lattice_longer_by_percent": 2.5, "distance_from_its_F_to_Ti_ang": 3.72}}, "orbital_levels_from_the_vacuum_eV": {"about": "An empty level within 1.2 eV of the vacuum is left out.", "r²SCAN+rVV10": {"free_adsorbate": {"highest_filled": -10.69, "lowest_empty": -2.46}}}, "runs_below": "They are those on the slab with its adsorbate, and any that ran out of memory. The references' had like inputs, and are left out with their warnings. The first steps were stopped after six on purpose, which the DFT code can call a failure.", "run_times": ["relaxations with a learned potential, and not DFT (115 atoms): 36 s on one shared H100.", "search for poses with the learned potential PET-MAD-S 1.6.0 and D3 (115 atoms): 975 s on 16 vCPUs (Intel Xeon).", "r²SCAN+rVV10 first steps from several poses in the DFT code, 4 runs (115 atoms): 264 to 1,348 s each on 8 vCPUs (AMD EPYC, Intel Xeon).", "r²SCAN+rVV10 relaxation, 5 runs (115 atoms): 93 to 657 s each on 8 vCPUs (AMD EPYC, Intel Xeon).", "run in the DFT code that needed more memory, 2 runs: 519 to 558 s each on 8 vCPUs (AMD EPYC).", "r²SCAN+rVV10 single point (115 atoms): 710 s on 16 vCPUs (Intel Xeon).", "r²SCAN+rVV10 single point, 4 runs (115 atoms): 462 to 729 s each on 8 vCPUs (AMD EPYC, Intel Xeon).", "rev-vdW-DF2 relaxation, 2 runs (115 atoms): 172 to 263 s each on 8 vCPUs (AMD EPYC, Intel Xeon).", "rev-vdW-DF2 single point, 2 runs (115 atoms): 210 to 440 s each on 8 vCPUs (Intel Xeon).", "vdW-DF2 relaxation, 2 runs (115 atoms): 510 to 2,253 s each on 8 vCPUs (AMD EPYC, Intel Xeon).", "vdW-DF2 single point, 2 runs (115 atoms): 124 to 252 s each on 8 vCPUs (AMD EPYC, Intel Xeon)."]}